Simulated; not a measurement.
{"formula": "TlBiTe2", "space_group": "R-3m", "property": "effective masses", "method": {"name": "r²SCAN+rVV10 without spin–orbit coupling or phonons, as the bare bands' conductivity masses, averaged over each edge's carriers at 300 K", "program": "The DFT code and BoltzTraP2 26.3.1", "known_error": "In our tests on two lead chalcogenides, of whose gaps spin–orbit coupling takes much, masses without it were about four times the measured ones or more."}, "notes": ["A carrier's mass is the harmonic mean over directions.", "The distance to the next band is the least at one k-point, among the states within 0.1 eV of the edge.", "Coordinates of k are in the reciprocal axes of the conventional cell.", "The remaining notes are on the crystal's structure and ground state.", "Without spin–orbit coupling, the gap in r²SCAN+rVV10 of a compound of Pb, Bi or Po can be far wider than the real one, as it is in PbTe and Bi₂Te₃.", "With spin–orbit coupling a gap in r²SCAN+rVV10 is usually too narrow, so it needn't be nearer the real one than the gap without."], "caution": "Some of these results are doubtful; see the notes after them.", "structure": {"cell": {"a": 4.522, "c": 23.504}, "sites": [["Tl", "3a", 0, 0, 0], ["Bi", "3b", 0, 0, 0.5], ["Te", "6c", 0, 0, 0.242]], "relaxed_in": "r²SCAN+rVV10", "starting_structure": "a calculated one from the Materials Project"}, "values": {"electron_mass_mₑ": 0.15, "electron_masses_by_direction_mₑ": {"in the ab plane": 0.13, "along c": 0.26}, "electron_density_of_states_mass_mₑ": 0.15, "effective_density_of_conduction_states_at_300_K_per_cm3": 1.4e+18, "conduction_bottom_at": "Γ", "distance_to_the_next_conduction_band_eV": 0.55, "hole_mass_mₑ": 0.17, "hole_masses_by_direction_mₑ": {"in the ab plane": 0.15, "along c": 0.24}, "hole_density_of_states_mass_mₑ": 0.41, "effective_density_of_valence_states_at_300_K_per_cm3": 6.6e+18, "valence_top_at": "Γ", "distance_to_the_next_valence_band_eV": 0.65}, "ground_state": {"method": "r²SCAN+rVV10", "program": "dft", "energy_above_hull_meV_per_atom": 0, "magnetic_order": "none"}, "notes_on_the_results": {"notes": ["Spin–orbit coupling, which is left out, takes much of HSE06's gap, so the real masses may be far from these, and even several times lighter.", "With spin–orbit coupling the valence top is at a point near k = (0.12, 0, 1.11), so the holes' masses may differ from these.", "With spin–orbit coupling HSE06 leaves little or no gap, so the real crystal may be a semimetal without these band edges."]}, "run_times": {"this_property": ["r²SCAN+rVV10 single point with band energies, 4 runs (4 atoms, 196 k-points): from 7 s (bands at 50 k-points) to 14 s (bands at 255 k-points) on 4 vCPUs (AMD EPYC), summing to 43 s.", "r²SCAN+rVV10 single point with band energies, 2 runs (4 atoms, 196 k-points, bands at 320 k-points): 5 to 6 s each on 16 vCPUs (AMD EPYC).", "BoltzTraP2, band interpolation and Boltzmann transport (4 atoms, 2 bands, 790 irreducible k-points): 32 s on 4 vCPUs (Intel Xeon).", "Together these used 7.9 vCPU-minutes."]}}